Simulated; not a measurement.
{"formula": "VPO4", "space_group": "Pnma", "property": "band gap and magnetic moments under pressure", "method": {"name": "r²SCAN+U (U = 1 eV on V), from cells of slightly less and more volume with the shape and atoms relaxed, at 0 K", "program": "dft", "known_error": "In our tests of r²SCAN on nine mostly stiff crystals without moments, the gap's dE/d ln V was on average 1.0 eV from the measured one and its dE/dP 7 meV per GPa, though a soft crystal's error per GPa can be many times that, and those tests say nothing of a magnet's slopes."}, "notes": ["The remaining notes are on the crystal's structure and ground state.", "In our tests on oxides, the gap in r²SCAN with a U missed measured ones by 0.5 eV on average, and was about as often too wide as too narrow.", "r²SCAN+U can choose the wrong magnetic order, or give one to a crystal that really has none."], "caution": "Some of these results are doubtful; see the notes after them.", "values": {"gap_slope_with_pressure_meV_per_GPa": -4.7, "gap_slope_with_log_volume_eV": 0.54, "least_direct_gap_slope_with_log_volume_eV": null, "log_moment_slope_with_log_volume": 0.17, "hydrostatic_bulk_modulus_GPa": 115}, "structure": {"cell": {"a": 8.679, "b": 6.456, "c": 4.712}, "sites": [["V", "4a", 0, 0, 0], ["P", "4c", 0.1767, 0.25, 0.4763], ["O", "4c", 0.1178, 0.25, 0.7879], ["O", "4c", 0.356, 0.25, 0.445], ["O", "8d", 0.1211, 0.0528, 0.3323]], "relaxed_in": "r²SCAN+U (U = 1 eV on V)", "starting_structure": "a calculated one from the Alexandria database"}, "ground_state": {"method": "r²SCAN+U", "program": "dft", "energy_above_hull_meV_per_atom": 7, "band_gap_eV": 1.77, "magnetic_order": "antiferromagnetic"}, "notes_on_the_results": {"notes": ["With 2% less and more volume (steps of 0.02 in ln V), and the shape and atoms relaxed, in the same magnetic order, the pressure changes by +2.38 and −2.23 GPa, which is a bulk modulus of 115 GPa. Each 1% of volume changes a by 0.14%, b by 0.46% and c by 0.40%.", "The r²SCAN+U gap changes by −12 meV when squeezed and by +10 meV when stretched, so dE/d ln V is 0.54 eV and dE/dP is −4.7 meV per GPa.", "The least direct gap changes by −6 meV when squeezed and by −4 meV when stretched. Those make no single slope. The squeezed side alone gives a dE/d ln V of 0.28 eV and the stretched side −0.18, and neither counts as a result.", "The integral of the spin density's size, which is 0.35 μB per atom, changes by −0.34% when squeezed and by +0.36% when stretched, so d ln m/d ln V is 0.17.", "A slope of under 1 eV in the volume is within the method's error, so even its sign is unsure.", "The remaining notes are on the crystal's structure and ground state.", "The crystal lies 7 meV per atom above another structure of this formula, a measured one (COD 8103857) in space group Cmcm."]}, "run_times": {"this_property": ["r²SCAN+U relaxation in a fixed cell, 6 runs (24 atoms, 144 k-points, spin-polarised): from 21 s (2 steps) to 63 s (5 steps) on 16 vCPUs (AMD EPYC), summing to 4.1 min.", "r²SCAN+U single point with band energies, 3 runs (24 atoms, 144 k-points, bands at 60 k-points, spin-polarised): 24 to 30 s each on 16 vCPUs (AMD EPYC), summing to 79 s.", "Together these used 86 vCPU-minutes."]}}